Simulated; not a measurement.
{"formula": "Gd2Cl3", "space_group": "C2/m", "property": "effective masses", "method": {"name": "r²SCAN+rVV10 without spin–orbit coupling or phonons, as the bare bands' conductivity masses, averaged over each edge's carriers at 300 K", "program": "The DFT code and BoltzTraP2 26.3.1", "known_error": "We have no test on magnets or on bands as narrow as its electrons' and holes', whose masses depend strongly on the functional, and whose real carriers often hop as small polarons."}, "notes": ["A carrier's mass is the harmonic mean over directions.", "The distance to the next band is the least at one k-point, among the states within 0.1 eV of the edge.", "Spin–orbit coupling on its heavy atoms can change the masses markedly.", "The moments are held in their order, which a real crystal may have lost at 300 K. Another order, even of nearly the same energy, can halve or double a heavy mass.", "Values are capped at 50 mₑ. A heavier mass is only rough, and the interpolation's noise can make it far too light.", "Coordinates of k are in the reciprocal axes of the conventional cell.", "The remaining notes are on the crystal's structure and ground state.", "r²SCAN+rVV10 can choose the wrong magnetic order, or give one to a crystal that really has none."], "caution": "Some of these results are doubtful; see the notes after them.", "values": {"electron_mass_mₑ": 4.3, "electron_masses_by_direction_mₑ": {"along b": 1.5, "at 8° from c": 22, "at 8° from the normal to the bc plane": "over 50"}, "electron_density_of_states_mass_mₑ": 7.3, "effective_density_of_conduction_states_at_300_K_per_cm3": 5e+20, "conduction_bottom_at": "near k = (0.03, 0.52, −0.06)", "distance_to_the_next_conduction_band_of_its_spin_eV": 0.21, "hole_mass_mₑ": 4.3, "hole_masses_by_direction_mₑ": {"at 2° from a": 2.9, "along b": 3.0, "at 2° from the normal to the ab plane": 50}, "hole_density_of_states_mass_mₑ": 6.5, "effective_density_of_valence_states_at_300_K_per_cm3": 4.1e+20, "valence_top_at": "near k = (0.02, 0.38, −0.46)", "distance_to_the_next_valence_band_of_its_spin_eV": 0.24}, "structure": {"cell": {"a": 15.287, "b": 3.882, "c": 10.135, "beta": 117.94}, "sites": [["Gd", "4i", 0.0939, 0, 0.4517], ["Gd", "4i", 0.3624, 0, 0.2073], ["Cl", "4i", 0.1578, 0, 0.0086], ["Cl", "4i", 0.266, 0, 0.3787], ["Cl", "4i", 0.4519, 0, 0.7671]], "relaxed_in": "r²SCAN+rVV10", "starting_structure": "a measured one from the Crystallography Open Database"}, "ground_state": {"method": "r²SCAN+rVV10", "program": "dft", "energy_above_hull_meV_per_atom": 0, "magnetic_order": "antiferromagnetic"}, "notes_on_the_results": {"notes": ["Electrons, whose edge lies at a point near k = (0.03, 0.52, −0.06): 1.54 mₑ along b, 21.8 at 8° from c and 110 at 8° from the normal to the bc plane, with a harmonic mean of 4.27. Their density-of-states mass, with all bands and valleys, is 7.32 mₑ. At the edge's own wavevector, the next band of its spin lies 0.36 eV higher. Among the states within 0.1 eV of the edge, that vertical distance falls to about 0.21 eV.", "HSE06 puts the valence top near k = (0, 0.33, 0), so the holes' masses may differ from these.", "The remaining notes are on the crystal's structure and ground state.", "At its size, the gap in r²SCAN+rVV10 is typically 20 to 40% too narrow, by our tests, and can be under half the real one."]}, "run_times": {"this_property": ["r²SCAN+rVV10 single point with band energies, 6 runs (10 atoms, 192 k-points, spin-polarised): from 21 s (bands at 2 k-points) to 67 s (bands at 320 k-points) on 16 vCPUs (AMD EPYC), summing to 4.5 min.", "BoltzTraP2, band interpolation and Boltzmann transport (10 atoms, 20 bands, 578 irreducible k-points): 10 s on 4 vCPUs (Intel Xeon).", "Together these used 73 vCPU-minutes."]}}